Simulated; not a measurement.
{"formula": "WSe2", "space_group": "R3m", "property": "point defect", "of": {"defect": "W vacancy"}, "method": {"name": "r²SCAN+rVV10 supercell at one k-point, searched from several starting structures in PBEsol, corrected for its size, and set against HSE06's band edges", "program": "VASP 6.6.1, with our DFT code for the band edges and the permittivity, and pydefect 0.10.1 for the correction"}, "notes": ["Charges from +4 to −4 were calculated, in a supercell of 48 atoms whose images lie 10.1 Å apart. There, at one mean-value k-point, away from Γ, VASP relaxed 62 defect structures with PBEsol, and then, with r²SCAN+rVV10, the best at each charge that the defect held. A relaxation stops, often at its first step in the second functional, once it is predicted to gain under 4 meV more in the first or 8 meV in the second, and that gain is counted. One that runs out of steps may have up to 50 meV left. The size correction (after Kumagai and Oba) uses a static permittivity of 6.3 to 14.6 by axis.", "The remaining notes are on the crystal's structure and ground state.", "The gap in r²SCAN+rVV10 is typically 20 to 30% too narrow, by our tests.", "With spin–orbit coupling a gap in r²SCAN+rVV10 is usually too narrow, so it needn't be nearer the real one than the gap without."], "caution": "Some of these results are doubtful; see the notes after them.", "structure": {"cell": {"a": 3.302, "c": 19.741}, "sites": [["W", "3a", 0, 0, 0], ["Se", "3a", 0, 0, 0.2491], ["Se", "3a", 0, 0, 0.4177]], "relaxed_in": "r²SCAN+rVV10", "starting_structure": "a calculated one from the Alexandria database"}, "values": {"host_band_gap_eV": 1.54, "stable_charges": [1, 0, -1, -2, -3], "further_charges_may_be_stable": true, "transition_levels": [{"charges": "+1/0", "above_valence_band_eV": 0.03, "below_conduction_band_eV": 1.51}, {"charges": "0/-1", "above_valence_band_eV": 0.5, "below_conduction_band_eV": 1.04}, {"charges": "-1/-2", "above_valence_band_eV": 0.89, "below_conduction_band_eV": 0.65}, {"charges": "-2/-3", "above_valence_band_eV": 1.36, "below_conduction_band_eV": 0.18}], "formation_energy_with_fermi_level_at_valence_band_top_eV": {"+2": 3.77, "+1": 3.45, "0": 3.48, "-1": 3.98, "-2": 4.87, "-3": 6.23, "-4": 8.0}, "formation_energy_with_fermi_level_in_mid_gap_eV": 3.21, "growth_for_these_energies": {"favours_the_defect": "most", "chemical_potentials_from_elements_at_0_K_eV": {"W": -1.84}, "in_equilibrium_with": ["elemental Se"]}, "opposite_growth": {"chemical_potentials_from_elements_at_0_K_eV": {"W": 0.0}, "in_equilibrium_with": ["elemental W"], "adds_to_formation_energy_eV": 1.84}, "capture_of_a_carrier": {"charge_before": -2, "captures": "hole", "zero_phonon_line_eV": 0.89, "relaxation_energy_eV": 0.07, "mean_phonon_energy_meV": null, "huang_rhys_factor": null, "classical_barrier_to_nonradiative_capture_eV": null, "emission_peak_if_radiative_eV": 0.82, "emission_width_at_300_K_eV": 0.14}}, "ground_state": {"method": "r²SCAN+rVV10", "program": "our DFT code", "energy_above_hull_meV_per_atom": 0, "magnetic_order": "none"}, "notes_on_the_results": {"notes": ["Aligned by the mean electrostatic potential, HSE06's valence-band top lies 0.18 eV below r²SCAN+rVV10's, and its conduction-band bottom 0.20 eV above r²SCAN+rVV10's, whose gap is 1.16 eV with the supercell's settings. These values leave out spin–orbit coupling, which narrows the ground state's gap by 0.15 eV. Unless it is said below, a deep level stays put while those edges move, so its depth changes by that edge's shift.", "At a charge of −3, with one unpaired electron and 44% of the atoms' spin on two W, its 6 nearest Se (at first 2.53 Å away) move by under 0.05 Å on average. At a charge of −2, its 6 nearest Se (at first 2.53 Å away) move by under 0.05 Å on average. At a charge of −1, with one unpaired electron and 84% of the atoms' spin on four W and four Se, its 6 nearest Se (at first 2.53 Å away) move by up to 0.1 Å outwards and 0.1 Å inwards. At a charge of 0, with two unpaired electrons and 67% of the atoms' spin on two W and two Se, its 6 nearest Se (at first 2.53 Å away) move by up to 0.2 Å outwards and 0.2 Å inwards. At a charge of +1, with one unpaired electron and 45% of the atoms' spin on two Se, its 6 nearest Se (at first 2.53 Å away) move by up to 0.2 Å outwards and 0.2 Å inwards.", "At a charge of −2 the defect can capture a hole from the valence-band top, which frees 0.89 eV. The atoms then move, by 1.9 amu^½ Å in mass-weighted distance, and give 0.07 eV to phonons, so the emission peaks at 0.82 eV. Of that relaxation, 0.02 eV is the correction for the cell's size, mostly for the ions' polarisation beyond it. The motion and its forces are only those within the cell. They relax too little within the cell for the phonons' energy to be told from noise, but by a classical estimate the band is 0.14 eV wide at half its height at 300 K. As it came, that energy is 17 meV, for a Huang–Rhys factor of 4.1, which is only for information. The two states' parabolas cross 2.4 eV up, which is the classical barrier to capture without light. Any error in HSE06's gap passes into these energies. With so little relaxation the barrier can't be told from noise either. In our tests in GaN, this method's emission peaks were 0.15 to 0.9 eV too low.", "At a charge of −2 or above, the vacancy's holes can bond the anions around it in many ways. So further starting structures brought those anions together, or moved one towards the empty site. The most promising new structures, if any, were also relaxed in r²SCAN+rVV10, and count where it finds them clearly lower. A still lower one isn't ruled out. The spin isn't settled, since with three unpaired electrons the charge of +1 lies only about 0.04 eV higher than with one; and with no unpaired electrons the charge of 0 lies only about 0.02 eV higher than with two; and with three unpaired electrons the charge of −1 lies only about 0.04 eV higher than with one; and with two unpaired electrons the charge of −2 lies only about 0.05 eV higher than with none; and with three unpaired electrons the charge of −3 lies only about 0.07 eV higher than with one. That near the conduction-band bottom, and at so high a charge, (−2/−3) may not lie in the gap at all, given the error of the correction for the cell's size. Not every starting structure settled in the search for a distortion that traps a hole at a charge of −4, so a lower state at a charge of −3 may have been missed.", "The closed shell at a charge of −4 didn't come out stable, but may be, since in r²SCAN the size correction and the valence-band top's move to HSE06's come to over two thirds of its level's height.", "With the Fermi level at the valence-band top, the formation energy is 5.84 eV at a charge of +4 and 4.62 eV at +3. By these runs those charges are never stable, and in a larger cell the defect may not keep them.", "At a charge of +2 and −4, where it isn't stable, the last carriers may be the band's own, which only so small a cell holds near the defect. The size correction reaches 3.4 eV, so the energy at a charge of −3 and −4 is less sure. The level (+1/0) lies inside r²SCAN's own valence band, and would leave the gap if it moved with that edge to HSE06's. The level (−2/−3) lies inside r²SCAN's own conduction band, and would leave the gap if it moved with that edge to HSE06's. The level (+1/0) lies so near the valence-band top that the charge +1 may not be stable. Each charge's spin was chosen at a k-point that splits degenerate levels, and in PBEsol unless another came close there, so a higher one may be the true one."], "on_the_method": {"known_error": "This sort of defect wasn't checked systematically, but donors' levels deeper than 0.1 eV were 0.4 eV from measured ones on average, and anion vacancies' 0.6 eV; formation energies were 0.5 eV off for Schottky and Frenkel pairs, nearly all in halides, and a like calculation of neutral oxygen vacancies was 0.8 eV off."}}, "run_times": {"this_property": ["Our DFT code, r²SCAN single point, 2 runs (3 atoms): 5 s (196 k-points) and 8 s (722 k-points) on 4 vCPUs (AMD EPYC).", "Our DFT code, r²SCAN single point with band energies, 4 runs (3 atoms): from 5 s (196 k-points, bands at 26 k-points) to 8 s (196 k-points, bands at 112 k-points) on 4 vCPUs (AMD EPYC), summing to 24 s.", "Our DFT code, HSE06 single point with band energies (3 atoms, 256 k-points, bands at 4 k-points): 21 s on 16 vCPUs (AMD EPYC).", "Our DFT code, r²SCAN DFPT Γ-point phonons, permittivity and Born charges with their ground state (3 atoms, 256 k-points, further k-points of its own for the field's response): 15 s on 4 vCPUs (AMD EPYC).", "pydefect, finite-size charge corrections, 69 runs: 2 to 4 s each on 4 vCPUs, summing to 3.3 min.", "Its runs, timed or not, include those on the perfect crystal, and any on an element, but not those behind its hull of competing phases."]}}